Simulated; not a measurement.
{"material": "amorphous SiO₂/largely crystalline HfO₂ with an oxide layer of Hg", "family": "dipole layers between amorphous silica and largely crystalline hafnia", "design": {"dopant": "Hg", "codopant": null, "share": 50}, "added_cations_1e14_per_cm2": {"Hg": 7.26}, "method": "Learned potentials made this structure. NEP89 quenched the two films, and PET-MAD relaxed them, and then, with every mass set to 25 u, melted the middle of the stack at 5000 K, held it at 3200 K for 4.5 ps, cooled it to 1400 K in 9 ps and then to 100 K, and relaxed it. r²SCAN at 500 eV (PAW, Γ point, dipole correction) then relaxed it for up to 12 steps, towards 0.12 eV/Å. Atoms tagged 0 stayed where the potentials put them, and those tagged 2 moved as one body. The undoped stacks' and crystalline oxides' values were calculated beforehand in the DFT code, with the same PAW files. A threshold shift is the vacuum step of a blank, which is the same stack with a layer of HfO₂, less this stack's.", "check_against_measurements": "This method missed its check: for six elements, differences between mean shifts were 0.32 V off, where 0.25 was allowed and predicting no change gives 0.44. That supports a large change's direction, and not its size. The other quantities are unchecked. No measured shift was compared for Hg.", "limits": "There is no silicon channel, gate metal or fixed charge, and the layer was put at the interface by hand. The potentials have no explicit long-range electrostatics. PET-MAD's energies favour large dipoles more than r²SCAN's do, so it probably exaggerates differences between layers. The slab's free faces can set its gap. The melt's height is fixed by an assumed volume for each oxide, which the added thickness mostly repeats.", "note": "This is one small glass. Its step scatters from glass to glass by 0.6 to 1.2 V, depending on the layer, so only the mean of many is a prediction. A state's shares are as the DFT code divides it among the atoms, and another division would give other shares.", "zero_of_the_shifts": "The blank only adds HfO₂ to HfO₂, which should shift nothing, yet its vacuum step lies 0.26 ± 0.05 V from that of the stack with no layer, for an unknown cause. So the zero of these shifts is unsure by about that much, and those from the blank were mostly more negative than the measured ones.", "r2SCAN": {"vacuum_step_hafnia_less_silica_eV": 0.141, "slab_gap_eV": 1.107, "highest_filled_state_shares": {"O": 0.93, "Si": 0.0, "Hf": 0.06, "Hg": 0.0}, "lowest_empty_state_shares": {"O": 0.49, "Si": 0.03, "Hf": 0.01, "Hg": 0.47}, "threshold_shift_V": -1.766, "largest_force_left_eV_per_angstrom": 0.904, "dopants": {"Hg": {"effective_coordination_number": 2.41, "oxygen_bond_angstrom": 2.114, "share_of_its_oxygens_on_Si": 0.47, "share_of_its_oxygens_on_Hf": 0.63}}, "Si_O_Si_bridges": 40, "oxygens_on_one_Si": 16, "O_O_bonds": 1}, "structure_from_the_learned_potentials": {"cell_angstrom": [10.5, 10.5, 29.0], "elements": "O Si O O O O O O O O O O O Si Si Si O O Si Si O O O O Si Si O Si Si O Si O Si O O O O Si O Si Si O O O Si O O O O O Si O O O O O O O Si O Si O Si O O Si Si Si Si O O O O Hf O O O Hf O O O Hf O O Hf O O Hf Hf O O Hf O O O O Hf O O O O Hf Hf O Hf O Hf Hf O Hf O O O Hf O O Hf O O Hf O O O Hf Hf O Hf O O O O Hf Hf O O Hf O O O O O Hf O O Hg O Hg Hg O O Hg O O Hg Hg O Hg O Hg O", "tags": "1001100011101111001100100000111001101100011111010110100111100001110011001211212221112211222111111221212222212112122211212211211122122112211122211111111111111111", "positions_angstrom": [[9.305, 8.632, 10.026], [8.002, 7.991, 6.038], [7.133, 3.147, 7.409], [7.839, 6.566, 9.42], [6.524, 7.449, 12.412], [8.863, 3.274, 5.501], [6.727, 7.056, 5.651], [1.797, 2.548, 8.488], [1.727, 2.016, 13.973], [5.748, 4.89, 12.994], [5.648, 3.652, 15.401], [3.029, 1.208, 6.574], [9.92, 9.834, 18.457], [9.948, 0.951, 11.668], [9.561, 4.153, 16.492], [4.89, 0.79, 16.533], [7.755, 9.486, 5.376], [6.931, 1.698, 5.152], [6.89, 0.6, 10.992], [2.97, 1.327, 13.17], [6.109, 5.636, 7.784], [7.339, 0.576, 7.512], [10.325, 2.049, 10.479], [2.779, 5.827, 8.39], [5.842, 5.8, 6.197], [6.678, 1.872, 8.279], [9.803, 2.257, 7.957], [6.895, 0.259, 5.954], [4.65, 9.211, 9.574], [4.087, 2.456, 13.573], [4.184, 3.075, 15.077], [10.271, 7.116, 8.169], [10.006, 3.238, 6.638], [2.738, 1.254, 11.522], [6.264, 0.657, 12.492], [5.298, 10.439, 5.956], [5.705, 5.612, 10.543], [6.898, 0.882, 14.014], [10.113, 4.796, 7.084], [2.876, 5.554, 6.79], [8.895, 7.682, 8.828], [6.975, 1.839, 9.885], [9.355, 3.972, 18.114], [5.877, 10.051, 10.246], [0.206, 1.875, 14.494], [7.983, 3.946, 16.191], [8.03, 8.326, 7.623], [3.964, 6.734, 12.303], [1.516, 6.285, 6.205], [9.931, 1.808, 13.031], [2.009, 0.021, 10.704], [4.183, 9.732, 8.122], [8.486, 0.33, 11.32], [0.881, 2.665, 5.989], [4.234, 6.1, 6.066], [0.65, 10.298, 11.66], [3.247, 10.354, 13.739], [3.211, 9.399, 10.458], [5.508, 6.192, 12.094], [3.01, 3.944, 6.596], [10.464, 6.344, 6.745], [6.355, 4.455, 5.382], [4.367, 0.51, 7.159], [10.268, 5.616, 16.256], [1.259, 0.318, 9.264], [6.211, 6.402, 9.238], [2.219, 2.569, 6.908], [7.271, 3.165, 5.796], [0.479, 1.756, 9.02], [5.282, 7.758, 9.288], [9.401, 7.14, 5.739], [5.075, 1.674, 8.062], [7.275, 7.014, 20.287], [9.159, 9.951, 23.42], [4.053, 1.564, 20.172], [0.422, 7.241, 20.197], [5.659, 8.488, 22.027], [7.354, 3.15, 18.138], [2.159, 0.711, 21.84], [2.16, 3.236, 22.028], [7.41, 0.745, 23.796], [5.206, 5.61, 16.397], [10.417, 3.135, 15.512], [2.004, 6.697, 18.056], [7.408, 7.369, 22.316], [3.908, 5.996, 23.788], [6.689, 6.168, 15.269], [9.129, 0.786, 19.611], [2.16, 9.953, 23.421], [3.91, 8.803, 23.848], [9.157, 0.705, 21.837], [7.227, 8.279, 18.698], [7.602, 9.897, 19.84], [7.454, 4.527, 19.708], [5.719, 4.336, 17.932], [0.523, 4.674, 19.898], [7.212, 4.292, 14.197], [3.91, 0.745, 23.791], [2.16, 8.486, 22.029], [3.881, 7.145, 20.09], [5.66, 5.962, 21.835], [0.425, 8.028, 18.26], [3.909, 2.12, 22.321], [9.159, 3.231, 22.032], [5.66, 4.705, 23.417], [7.406, 3.555, 23.846], [3.908, 7.372, 22.318], [9.105, 10.191, 16.521], [7.408, 8.803, 23.843], [5.581, 5.565, 19.717], [3.908, 7.105, 16.334], [0.411, 3.552, 23.846], [7.366, 1.958, 20.012], [5.66, 9.954, 23.42], [9.161, 8.482, 22.028], [0.407, 5.993, 23.796], [9.26, 5.563, 19.736], [5.314, 9.231, 19.101], [9.163, 5.955, 21.836], [2.217, 5.673, 19.808], [2.154, 5.96, 21.838], [3.91, 3.555, 23.846], [4.214, 9.897, 16.89], [3.823, 8.225, 18.036], [0.409, 7.366, 22.322], [5.838, 1.386, 17.779], [5.728, 0.573, 19.71], [8.488, 4.925, 12.61], [0.41, 8.802, 23.848], [7.409, 5.996, 23.788], [7.509, 9.001, 16.845], [2.159, 4.704, 23.42], [7.408, 2.118, 22.322], [5.719, 6.867, 18.105], [2.103, 9.212, 18.545], [0.41, 2.117, 22.32], [5.659, 3.237, 22.026], [3.841, 4.576, 19.762], [8.588, 1.38, 17.684], [0.303, 1.706, 20.173], [5.662, 0.711, 21.839], [9.16, 4.703, 23.42], [0.407, 0.743, 23.792], [5.755, 0.716, 15.152], [6.917, 8.21, 14.517], [7.53, 2.341, 13.96], [9.881, 7.559, 14.471], [9.214, 7.962, 11.996], [9.027, 7.076, 18.413], [3.776, 1.962, 16.191], [3.706, 8.543, 13.07], [10.339, 8.497, 16.33], [3.501, 4.549, 15.413], [1.718, 5.296, 15.882], [10.158, 4.798, 11.376], [10.422, 0.566, 15.327], [1.556, 5.317, 9.848], [9.117, 5.136, 13.915], [2.154, 0.633, 19.494], [7.964, 10.205, 14.45]]}, "structure_after_r2SCAN": {"cell_angstrom": [10.5, 10.5, 29.0], "elements": "O Si O O O O O O O O O O O Si Si Si O O Si Si O O O O Si Si O Si Si O Si O Si O O O O Si O Si Si O O O Si O O O O O Si O O O O O O O Si O Si O Si O O Si Si Si Si O O O O Hf O O O Hf O O O Hf O O Hf O O Hf Hf O O Hf O O O O Hf O O O O Hf Hf O Hf O Hf Hf O Hf O O O Hf O O Hf O O Hf O O O Hf Hf O Hf O O O O Hf Hf O O Hf O O O O O Hf O O Hg O Hg Hg O O Hg O O Hg Hg O Hg O Hg O", "tags": "1001100011101111001100100000111001101100011111010110100111100001110011001211212221112211222111111221212222212112122211212211211122122112211122211111111111111111", "positions_angstrom": [[9.319, 8.458, 10.168], [8.002, 7.991, 6.038], [7.133, 3.147, 7.409], [7.815, 6.569, 9.41], [6.215, 7.264, 12.701], [8.863, 3.274, 5.501], [6.727, 7.056, 5.651], [1.797, 2.548, 8.488], [1.703, 1.701, 13.79], [5.645, 4.605, 12.921], [5.606, 3.2, 15.134], [3.029, 1.208, 6.574], [9.745, 9.2, 18.037], [9.921, 0.69, 11.524], [9.482, 3.504, 16.377], [4.756, 0.381, 16.25], [7.755, 9.486, 5.376], [6.931, 1.698, 5.152], [6.842, 0.483, 10.862], [2.918, 1.054, 12.928], [6.109, 5.636, 7.784], [7.339, 0.576, 7.512], [10.323, 1.874, 10.431], [2.779, 5.827, 8.39], [5.842, 5.8, 6.197], [6.678, 1.872, 8.279], [9.803, 2.257, 7.957], [6.895, 0.259, 5.954], [4.613, 9.103, 9.514], [4.058, 2.156, 13.268], [4.122, 2.71, 14.791], [10.271, 7.116, 8.169], [10.006, 3.238, 6.638], [2.671, 1.058, 11.294], [6.169, 0.344, 12.314], [5.298, 10.439, 5.956], [5.783, 5.512, 10.537], [6.874, 0.464, 13.804], [10.113, 4.796, 7.084], [2.876, 5.554, 6.79], [8.895, 7.682, 8.828], [6.931, 1.813, 9.885], [9.2, 3.288, 17.952], [5.906, 9.919, 10.066], [0.225, 1.372, 14.348], [7.944, 3.384, 15.928], [8.03, 8.326, 7.623], [3.803, 6.409, 12.182], [1.516, 6.285, 6.205], [9.887, 1.423, 12.938], [1.941, -0.183, 10.515], [4.183, 9.732, 8.122], [8.428, 0.163, 11.137], [0.881, 2.665, 5.989], [4.234, 6.1, 6.066], [0.61, 10.043, 11.459], [3.16, 10.08, 13.482], [3.156, 9.196, 10.346], [5.353, 5.905, 12.082], [3.01, 3.944, 6.596], [10.464, 6.344, 6.745], [6.355, 4.455, 5.382], [4.367, 0.51, 7.159], [10.205, 4.971, 16.183], [1.227, 0.214, 9.076], [6.2, 6.34, 9.233], [2.219, 2.569, 6.908], [7.271, 3.165, 5.796], [0.49, 1.691, 8.965], [5.216, 7.636, 9.286], [9.401, 7.14, 5.739], [5.075, 1.674, 8.062], [7.164, 6.418, 19.922], [9.032, 9.334, 23.067], [3.925, 0.972, 19.792], [0.301, 6.712, 19.778], [5.532, 7.87, 21.674], [7.165, 2.573, 17.879], [2.032, 0.093, 21.487], [2.033, 2.618, 21.675], [7.282, 0.127, 23.443], [5.203, 5.161, 16.103], [10.377, 2.578, 15.38], [2.01, 6.175, 17.606], [7.281, 6.751, 21.963], [3.78, 5.378, 23.435], [6.846, 5.622, 15.153], [9.007, 0.177, 19.26], [2.032, 9.335, 23.068], [3.783, 8.186, 23.495], [9.03, 0.087, 21.484], [7.128, 7.698, 18.414], [7.474, 9.296, 19.523], [7.272, 3.945, 19.404], [5.584, 3.821, 17.588], [0.41, 4.187, 19.478], [7.168, 3.853, 14.006], [3.782, 0.128, 23.438], [2.032, 7.868, 21.676], [3.75, 6.586, 19.722], [5.532, 5.344, 21.482], [0.293, 7.428, 17.898], [3.782, 1.503, 21.968], [9.032, 2.613, 21.679], [5.532, 4.087, 23.064], [7.279, 2.937, 23.493], [3.78, 6.754, 21.965], [8.964, 9.713, 16.124], [7.281, 8.185, 23.49], [5.401, 4.995, 19.404], [4.092, 6.862, 15.788], [0.283, 2.934, 23.493], [7.252, 1.353, 19.663], [5.533, 9.336, 23.067], [9.033, 7.864, 21.675], [0.279, 5.376, 23.443], [9.092, 4.979, 19.411], [5.184, 8.681, 18.729], [9.035, 5.337, 21.482], [2.131, 5.136, 19.447], [2.026, 5.342, 21.485], [3.782, 2.937, 23.493], [4.051, 9.499, 16.558], [3.69, 7.746, 17.685], [0.281, 6.748, 21.969], [5.7, 0.919, 17.489], [5.594, -0.006, 19.408], [8.32, 4.646, 12.368], [0.282, 8.184, 23.495], [7.281, 5.378, 23.435], [7.306, 8.537, 16.514], [2.031, 4.086, 23.066], [7.281, 1.5, 21.969], [5.572, 6.338, 17.786], [1.93, 8.664, 18.123], [0.282, 1.499, 21.967], [5.532, 2.62, 21.673], [3.696, 3.99, 19.412], [8.443, 0.799, 17.306], [0.163, 1.099, 19.784], [5.534, 0.094, 21.486], [9.032, 4.085, 23.067], [0.28, 0.125, 23.439], [5.702, 0.239, 14.907], [5.954, 7.978, 14.938], [7.485, 1.932, 13.718], [9.186, 6.594, 14.664], [8.078, 7.949, 11.877], [8.866, 6.476, 18.026], [3.686, 1.572, 15.858], [3.467, 8.211, 12.946], [10.063, 7.903, 15.852], [3.461, 4.184, 15.115], [1.626, 4.707, 15.638], [10.059, 4.635, 11.186], [10.5, 0.018, 15.115], [1.479, 5.183, 9.733], [9.086, 4.841, 13.604], [2.032, 0.106, 19.131], [7.933, 9.772, 14.122]]}, "run_times": ["melt and quench of 2 cells with the learned potential PET-MAD, 64 runs (160 atoms): 2,447 to 7,797 s each on 4 vCPUs (AMD EPYC, Intel Xeon).", "r²SCAN relaxation, 121 runs (160 atoms): 114 to 1,939 s each on 16 vCPUs (AMD EPYC, Intel Xeon).", "HSE06 single point, 3 runs (160 atoms): 553 to 1,151 s each on 16 vCPUs (AMD EPYC, Intel Xeon)."]}